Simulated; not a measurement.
{"molecule": "TiCl3(OCH2CF3)", "what": "The cross section and rate for the ionisation of trichloro(2,2,2-trifluoroethoxo)titanium by electrons, with its polarisability, in the gas", "formula": "C2H2Cl3F3OTi", "ligands": {"OCH2CF3": "2,2,2-trifluoroethoxo"}, "about": "Each species is calculated as one molecule in vacuum, in its lowest form found. Molecules are chosen to fill series, and some have never been made.", "series": ["The ions of MCl3(OCH2CF3), in the gas", "The ions of TiCl3X, in the gas"], "method": {"structure": "The lowest form found of the neutral, a singlet, from starts that the learned potential OrbMol-v2 proposed. It was relaxed in ωB97X-D3(BJ), in PySCF.", "cross_section": "The binary-encounter-Bethe (BEB) model of Kim and Rudd (Phys. Rev. A 50, 3954), a formula with no fitted constant, on the binding and kinetic energies of Hartree–Fock orbitals from PySCF 2.15.1. Those are in def2-TZVP. The level with the largest share (95%) of the orbital that ωB97X-D3(BJ)'s ion lacks is moved to ωB97M-V's vertical ionisation energy, as is any that lies above that, and the others keep Hartree–Fock's energies, which are often too deep. The rates depend strongly on those levels, so they're rougher than the peak. It's the total over all the ions that a collision gives, but leaves out excitation followed by autoionisation. Orbitals of like energies are listed together. Atoms beyond Ne have that basis uncontracted, and SBKJC core potentials, after Huo and Kim (Chem. Phys. Lett. 319, 576). Ionisation from those cores is left out.", "on_G₀W₀'s_levels": "The same sum, on ωB97X-D3(BJ)'s orbitals in that basis, with their binding energies from PySCF's G₀W₀ (density-fitted, by analytic continuation), and with no level moved. Each estimates a band of the photoelectron spectrum, without spin–orbit coupling, though beyond about 20 eV a real band often breaks up into satellites. Levels that DFT puts deeper than 40 eV only keep DFT's energies, and are marked so. A level's make-up is Löwdin's, in the free atoms' orbitals.", "dipole_and_polarisability": "ωB97M-V without its VV10 term, in PySCF, with all electrons in x2c-TZVPPall and diffuse functions. The polarisability is the electronic part alone, from the dipole in small static fields."}, "checks_against_measurements": ["On 1 measured peak cross section of a transition metal's compound, BEB on Hartree–Fock's levels is off by 0.30 Å² (2.0%), but that is too few to judge. BEB on G₀W₀'s levels is off by 9.7%.", "The rates, and the cross sections away from the peak, aren't checked.", "On 23 measured first photoelectron bands of transition metals' compounds (mostly closed shells), G₀W₀ is off by a mean of 0.25 eV (2.6%) and at most 0.7 eV, which passes the limit of 5% that was set beforehand. Their deeper levels aren't checked.", "On 16 measured polarisabilities (of hydrides, halides, three metallocenes and OsO4), ωB97M-V is off by a mean of 0.31 Å³ (3.6%), which passes the limit of 6% that was set beforehand, as do its trends. It had no case like this one, so this counts as unchecked."], "vertical_ionisation_energy_eV": {"ωB97M-V": 11.48, "PBE0-D3(BJ)": 11.09, "r²SCAN-D4": 10.73, "B2GP-PLYP-D3(BJ)": 11.35}, "Hartree–Fock_orbitals_[binding_eV,kinetic_eV,electrons]": [[12.5, 24.2, 2, "moved to the ionisation energy"], [12.8, 28.6, 4], [13.8, 24.1, 6], [14.5, 38.3, 4], [14.8, 45.5, 4], [15.0, 25.9, 2], [17.5, 69.2, 2], [18.3, 77.3, 2], [18.3, 89.8, 4], [19.0, 65.9, 4], [20.0, 75.6, 4], [22.2, 61.5, 2], [22.9, 73.7, 4], [25.5, 70.1, 2], [29.0, 59.3, 2], [29.7, 16.2, 6], [38.1, 72.6, 2], [44.9, 105.1, 4], [47.5, 91.1, 2], [55.0, 66.4, 6], [85.5, 37.7, 2], [311.2, 436.2, 4], [561.2, 794.3, 2], [717.1, 1013.3, 6]], "BEB_cross_section_Å²": {"12 eV": 0.0556, "15 eV": 1.04, "20 eV": 4.55, "30 eV": 10.4, "50 eV": 16.2, "70 eV": 18.1, "100 eV": 18.4, "200 eV": 15.5, "500 eV": 9.62, "1000 eV": 5.97}, "its_peak": {"eV": 89, "Å²": 18.5}, "BEB_rate_coefficient_for_Maxwellian_electrons_m³_per_s": {"kT = 2 eV": {"value": 1.5e-16, "with_the_methods'_highest_and_lowest_ionisation_energies": [1.5e-16, 1.8e-16]}, "kT = 3 eV": {"value": 1.8e-15, "with_the_methods'_highest_and_lowest_ionisation_energies": [1.8e-15, 2e-15]}, "kT = 5 eV": {"value": 1.6e-14, "with_the_methods'_highest_and_lowest_ionisation_energies": [1.6e-14, 1.7e-14]}, "kT = 10 eV": {"value": 1e-13, "with_the_methods'_highest_and_lowest_ionisation_energies": [1e-13, 1e-13]}}, "on_G₀W₀'s_levels": {"G₀W₀_levels_[binding_eV,kinetic_eV,electrons,make-up]": [[11.6, 24.6, 2, "100% Cl 3p"], [11.8, 33.3, 4, "78% Cl 3p"], [12.6, 25.6, 2, "87% Cl 3p"], [12.7, 30.4, 4, "76% Cl 3p"], [13.1, 37.6, 2, "55% Cl 3p"], [13.2, 43.0, 4, "56% Cl 3p"], [13.3, 42.4, 2, "53% Cl 3p, 20% Ti 3d"], [13.6, 27.1, 2, "85% Cl 3p"], [15.5, 78.6, 2, "61% F 2p, 23% O 2p"], [15.7, 96.3, 2, "100% F 2p"], [16.1, 87.5, 4, "86% F 2p"], [17.2, 83.3, 4, "92% F 2p"], [17.6, 47.8, 2, "35% C 2p, 23% O 2p"], [17.6, 56.4, 2, "36% O 2p, 26% C 2p"], [19.8, 57.9, 2, "35% F 2p, 32% C 2p"], [20.8, 74.0, 4, "68% F 2p"], [23.0, 74.1, 2, "47% F 2p"], [24.7, 16.4, 6, "90% Cl 3s"], [25.5, 60.8, 2, "32% C 2s, 20% C 2p"], [32.2, 72.6, 2, "62% O 2s"], [38.7, 105.4, 4, "82% F 2s"], [40.1, 89.3, 2, "68% F 2s, 21% C 2s", "DFT's"], [47.0, 65.1, 6, "97% Ti 3p", "DFT's"], [72.3, 37.1, 2, "97% Ti 3s", "DFT's"], [284.9, 435.7, 4, "100% C 1s", "DFT's"], [524.8, 793.8, 2, "100% O 1s", "DFT's"], [675.3, 1012.8, 6, "100% F 1s", "DFT's"]], "BEB_cross_section_Å²": {"12 eV": 0.0776, "15 eV": 2.0, "20 eV": 6.36, "30 eV": 13.3, "50 eV": 19.6, "70 eV": 21.5, "100 eV": 21.6, "200 eV": 18.0, "500 eV": 11.0, "1000 eV": 6.79}, "its_peak": {"eV": 85, "Å²": 21.7}, "BEB_rate_coefficient_for_Maxwellian_electrons_m³_per_s": {"kT = 2 eV": 2.5e-16, "kT = 3 eV": 2.8e-15, "kT = 5 eV": 2.2e-14, "kT = 10 eV": 1.3e-13}, "agreement": "Its first level, at 11.64 eV, is 1% above ωB97M-V's vertical ionisation energy without its spin–orbit shift. Its peak is 18% above that on Hartree–Fock's levels, and its rate at kT = 3 eV is 52% above theirs."}, "in_ωB97M-V": {"dipole_moment_D": 2.7, "mean_polarisability_Å³": 16.6}, "atoms_in_ωB97X-D3(BJ)_Å": "Ti 0.000 0.000 0.000; Cl 1.370 -1.443 -0.864; Cl -1.930 -0.933 0.387; Cl 0.835 0.791 1.847; F 0.831 0.887 -3.681; C 1.124 1.987 -2.976; F 2.273 1.764 -2.325; F 1.319 2.997 -3.839; C 0.000 2.353 -2.016; O -0.214 1.320 -1.108; H -0.907 2.529 -2.599; H 0.285 3.266 -1.486", "run_times": ["ωB97X-D3(BJ) relaxations of a neutral species, with its vibrations, and its single points in four functionals and with spin–orbit coupling, and its ions at that structure, its Hartree–Fock orbitals and its dipole in small fields, in PySCF (12 atoms): 3,795 s on 8 vCPUs (AMD EPYC).", "ωB97X-D3(BJ) single points of a neutral and its cation, with the neutral's Hartree–Fock orbitals and G0W0 levels, in PySCF (12 atoms): 382 s on 8 vCPUs (AMD EPYC)."]}